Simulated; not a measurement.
{"fragment": "Hf(NH3)", "formula": "HfH3N", "face": "HfN(100)", "about": "Part of a network of reactions for the thermal atomic layer deposition of HfN on itself. The slab was cut from the crystal at rev-vdW-DF2's lattice (a = 4.529 Å), and is 6.9 Å thick, with its lowest 50% of atoms held and Hf and N outermost. In rev-vdW-DF2 it had the lowest surface energy of 6 endings with the film's own formula, of 6 low-index faces that aren't polar, each in its smallest cell. In rev-vdW-DF2's tests of this slab with Cl, CO and an adatom, a finer k-mesh than the energies' moved an energy of adsorption by up to 0.02 eV (1.1%), a wider cell (where the site was the same) by 0.01 eV (0.6%), and more held layers by 0.07 eV (3.0%), where the percentages are of those energies' mean size. Its low work function can bring the program's warning of density in the vacuum, but 7.5 Å more vacuum moved the energies of NH₃, NH₂ and Br by at most 0.001 eV (0.1% of their binding). Vibrations are taken on a rigid slab, so by the reduced mass the stretch of a bond to one of its N, other than H's, can be a quarter or more too low.", "method": "Plane-wave PAW DFT. rev-vdW-DF2 made the structures and vibrations, from starts that learned potentials proposed, and r²SCAN+rVV10, optB88-vdW and RPBE are single points on those structures. optB88-vdW is close kin to rev-vdW-DF2, so their agreement shows little, and RPBE has no dispersion, so it binds large fragments too weakly. A star marks what is adsorbed. Each fragment is alone in its cell on a clean face, where a film that grows is crowded and rough. Energies are electronic, with no zero-point energy unless they say so. The slab is Hf40N40, with its lowest 40 atoms held, in a cell of 1.03 nm² by 25 Å, with a dipole correction. Its k-mesh is 2×2 shifted for structures and 3×3 for energies, which are extrapolated from a Gaussian smearing of 0.2 eV. Each energy had a search for lower electronic states. rev-vdW-DF2's also tested for a magnet, and the other methods have spin only where it found one. Free molecules and solids were relaxed in rev-vdW-DF2 too, in cells and meshes of their own, and each method has one cutoff for them and the slab. Atoms count as bonded within 1.22 times the sum of their covalent radii plus 0.1 Å, and hollows of different stacking aren't told apart. Wavenumbers are with the slab held still, so by the reduced mass the stretch of a bond to one of its atoms is too low, by up to about half where that atom is much the lighter.", "search": "The learned potential PET-MAD relaxed 40 starts, which were made by docking it at random sites. It then tried 16 changes to the lowest. Another learned potential relaxed 96 more starts. DFT relaxed 6 of the proposed structures.", "known_errors": ["Against 9 binding energies of H, O and small molecules on Ru, Rh and Ir, derived from measurements, the mean absolute error was 0.33 eV (29% of the mean size) in rev-vdW-DF2, 0.49 (43%) in r²SCAN+rVV10, 0.33 (29%) in optB88-vdW and 0.29 (25%) in RPBE. In rev-vdW-DF2, all of them were too strong. RPBE's error is mostly that of NH₃ and two alkanes, which it binds too weakly or not at all. In rev-vdW-DF2, 7 differences between them of over 0.2 eV (0.61 on average) were 25% off, and 100% had the right sign. So rev-vdW-DF2 missed our pass mark (0.2 eV and 25%, with differences under 50% off and 85% right in sign). Trends between faces are barely tested. No measured case had a halogen, a precursor or a large ligand, or was on Mo or a compound.", "In all 26 whole reactions that were checked against tabulated enthalpies (of metal halides, carbonyls and RuO₄), all four methods put the way from the gaseous precursor to the film too far uphill, by a mean 1.6 to 1.9 eV a molecule (47% to 57% of the mean size). Their spread doesn't show this error, and how it's shared among the steps is unknown.", "A random 75 early fragments were searched again, about three times as hard and from another seed. In rev-vdW-DF2 that found a state over 0.1 eV lower (3% of a mean formation energy) in 6 of them, by at most 0.8 eV. The larger ones among them had had about 50 to 65 starts on PET-MAD, where later ones have 112."], "first_starts_that_became_something_else_on_PET-MAD": {"Hf* + NH3*": 1}, "formation_energy_eV": {"reaction": "Hf(solid) + NH3(g) → Hf(NH3)*", "rev-vdW-DF2": 1.19, "r²SCAN+rVV10": 1.02, "optB88-vdW": 1.07, "RPBE": 1.6, "range": "0.58 eV, 48% of their mean size (0.17 eV without RPBE)", "signs": "agree"}, "in_rev-vdW-DF2": {"bonded": "Hf to 4 Hf and 1 N", "bonds_to_the_slab_Å": {"Hf1–N(s)": [2.11], "Hf1–Hf(s)": [3.07, 3.08, 3.12, 3.12]}, "own_bonds_Å": {"Hf1–N2": 2.36, "N2–H3": 1.03, "N2–H4": 1.03, "N2–H5": 1.03}, "bader_charge_e": 0.35, "bader_charges_e": {"Hf1": 0.39, "N2": -1.14, "H3": 0.36, "H4": 0.37, "H5": 0.36}, "work_function_eV": {"clean": 2.87, "with_it": 1.98}, "d_band_centre_of_the_bonded_atoms_when_clean_eV": 1.44, "moment_of_the_cell_μB": 1.13, "largest_move_of_a_slab_atom_Å": 0.11, "wavenumbers_cm-1": "28 46 74 78 85 142 304 440 442 1146 1562 1570 3262 3368 3389", "structure_Å": "Hf1 0.00 0.00 2.03; N2 -0.74 -0.28 4.25; H3 -0.78 0.58 4.82; H4 -1.70 -0.62 4.14; H5 -0.22 -0.99 4.79; Hf(s) -2.01 1.05 -0.04; Hf(s) 1.08 2.07 -0.04; Hf(s) 2.10 -1.01 -0.04; Hf(s) -0.99 -2.04 -0.04; N(s) 0.05 0.02 -0.08"}, "run_times": ["a search for a fragment's poses with the learned potential PET-MAD (85 atoms): 182 s on 16 vCPUs (AMD EPYC).", "relaxations with a learned potential, and not DFT (85 atoms): 19 s on one shared H100.", "rev-vdW-DF2 relaxation of a slab, 7 runs (80 to 85 atoms): 41 to 904 s each on 16 vCPUs (AMD EPYC, Intel Xeon).", "rev-vdW-DF2 single point on a slab, with a search for lower electronic states, 3 runs (80 to 85 atoms): 50 to 1,750 s each on 16 vCPUs (AMD EPYC, Intel Xeon).", "r²SCAN+rVV10 single point on a slab, with a search for lower electronic states, 2 runs (80 to 85 atoms): 185 to 1,283 s each on 16 vCPUs (AMD EPYC, Intel Xeon).", "optB88-vdW single point on a slab, with a search for lower electronic states, 2 runs (80 to 85 atoms): 68 to 517 s each on 16 vCPUs (AMD EPYC).", "RPBE single point on a slab, with a search for lower electronic states, 2 runs (80 to 85 atoms): 60 to 363 s each on 16 vCPUs (AMD EPYC).", "rev-vdW-DF2 force constants of an adsorbate by finite differences in the DFT code (85 atoms): 1,877 s on 16 vCPUs (Intel Xeon)."]}